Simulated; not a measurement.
{"defect": "interstitial Ga", "place": "1.8 Å into the amorphous InGa₃Zn₂O₈ from interface 1, amorphous InGa₃Zn₂O₈ under amorphous Al₂O₃", "stack": "amorphous Al₂O₃ on amorphous InGa₃Zn₂O₈", "series": ["interstitial Ga in a stack of amorphous Al₂O₃ on amorphous InGa₃Zn₂O₈, by its depth at interface 1, amorphous InGa₃Zn₂O₈ under amorphous Al₂O₃"], "model": "The clean cell has 270 atoms and is 11.0 × 11.0 Å in the plane. It repeats 14 Å of amorphous InGa₃Zn₂O₈ and 11 Å of amorphous Al₂O₃, with no vacuum. The periodic stack has 14 Å of amorphous InGa₃Zn₂O₈ and 11 Å of amorphous Al₂O₃, with two abrupt interfaces and no hydrogen. Both glasses were melted and quenched together, with walls to keep their cations from mixing, on the learned potential NEP89, and then annealed on the learned potential PET-MAD, while a restraint kept the layers from polarising along the normal. This one was chosen from 8 that r²SCAN relaxed, by their energies, gaps, built-in fields and odd coordinations. It was quenched as InGaZnO₄, and Ga then replaced half of the In, evenly in depth and on the sites with fewer neighbours. r²SCAN aged it by keeping whichever of 1022 local disturbances lowered it, and relaxed its atoms and its period at a fixed area. The glass rearranged on that replacement, with atoms moving by up to 2.2 Å, so a site may have other neighbours than in the InGaZnO₄ stack. It is one model of many possible local structures.", "method": "Plane-wave PAW DFT in our DFT code, with waves that fade out about a cutoff of 510 eV and end at 561, the one k-point (¼, ¼, ¼) and 0.01 eV of Gaussian smearing. The meta-GGA r²SCAN and the screened hybrid HSE06 each relaxed all the atoms, at a fixed lattice. The learned potential PET-MAD, which knows no charge, relaxed 80 starts near this site and proposed 24 forms. Rough neutral single points, and then the relaxed states' orbitals, suggested which charges could be stable with the Fermi level between about 0.0 and 4.5 eV on HSE06's scale below. No charge past ±4 was tried, nor past ±2 in a cell that differs from the clean one only by an O atom or an added H. r²SCAN relaxed the likeliest forms, and some that were built by rule, with the charge +3, +2, +1 or 0. In each charge that it held, it also relaxed any new form among the lowest two that another learned potential found from those forms and 32 or more distortions. That search had two rounds, whose starts and forms are counted together, repeats included. The second had more and other distortions, and handed up to twice as many forms to r²SCAN. In the end, in the model of the images, one Gaussian and its dipole were replaced, unless that gave a lower energy, by three Gaussian charges of either sign, at the defect's centre and 4 Å above and below it, which add up to its own and are fitted to the far atoms' potential. The forms were then ranked again. HSE06 relaxed the lowest of them and further starts, with the charge +3, +2 or +1. Each charge's lowest state was then solved again, in every functional, with a free spin and a search for lower electronic states. A charge counts only if it stays at the defect. Its periodic images are removed by this study's own solution of Komsa and Pasquarello's model, with a Gaussian charge and a fitted dipole between layers of calculated permittivity, lined up at the far atoms. As a check, HSE06 relaxed each state again in a cell of twice the area, without that search. A layer's band edges are calculated apart, in the same functional on a k-mesh, and lined up by the potential at its inner atoms. They are the bulk material's, and lack a thin layer's confinement, though a monolayer's are those of the lone sheet. A crystal's have r²SCAN's shift from spin–orbit coupling, which nothing else has, and a glass's lie in the tails of its bands. No energy has vibrations or temperature.", "known_errors": "Against 10 measured levels of dangling bonds at Si and SiC under SiO₂, HSE06 was 0.58 eV off on average (28% of the gap). That failed our check, as it did no better between like cases than predicting no change. On Si its +1/0 levels were on average 0.31 eV too low (28%), and its 0/−1 levels 0.13 eV too high (12%). On SiC those of a C adatom over a second-layer C, which may not be the measured centre, were 2.01 eV too high (62%). Against 46 measured levels of main-group defects in bulk crystals, placed in the middle of such stacks' channels, HSE06 gave a value for 43, and was 0.13 eV off on average (7% of the gap). That missed our marks, but beat predicting no change between like cases. Against 24 measured levels of transition metals placed likewise, HSE06 was 0.18 eV off on average (13% of the gap). That passed our check. Against 9 measured levels in insulators, which are less surely assigned, HSE06 gave a value for 7, and was 0.54 eV off on average (8% of the insulator's calculated gap), mostly too low. That missed our marks, but beat predicting no change between like cases. Against 36 measured valence offsets at insulators, HSE06 was 0.73 eV off on average (36% of their size), mostly too low. That missed our marks, but beat predicting no change between like cases. HSE06's isotropic hyperfine couplings were a median of 22% from 9 measured ones. That missed our marks, but beat predicting no change between like cases. A 4×4 k-mesh moved r²SCAN's formation energies of seven defects by up to 0.03 eV (about 1%) in a stack on Si that is 12 Å wide, and a Si vacancy's by 0.18 eV (about 5%) in one of 11 Å. The search for forms had one round unless the method says two, and it can miss a lower one, above all in a glass. After one round, a harder search put some charge over 0.1 eV lower in r²SCAN in 18 of 70 random defects, by 0.55 eV on average (19% of those formation energies) and up to 1.3. After two, a third round did so in 8 of 50 others, by 0.47 eV on average (23% of those formation energies) and up to 1.0. A state with fewer than two unpaired electrons had our DFT code's light search for lower electronic states, and its standard one lowered none of 180 such states. In 139 defects, VASP's r²SCAN levels on the same structures differed by 0.02 eV on average (0.8% of the first layer's HSE06 gap).", "notes": ["In HSE06's charge +3 and +1 the stack has rebonded well beyond the defect, and an atom over 5 Å away has moved by over 1 Å. Its energy and levels include that rearrangement.", "In HSE06's charge +3, +2 and +1 the atoms that have moved or rebonded reach nearly or right across the cell, so that form may need its own periodic images. ", "A level within about 1 eV of an edge of amorphous InGa₃Zn₂O₈ may be that of a carrier which the glass traps by itself, beside the defect.", "In charge +3 it lies 3.0 Å into the amorphous InGa₃Zn₂O₈ from interface 1, amorphous InGa₃Zn₂O₈ under amorphous Al₂O₃.", "In HSE06 the valence band of amorphous Al₂O₃ reaches into the gap of amorphous InGa₃Zn₂O₈, to 0.25 eV, so a level or a Fermi level under that lies in that band.", "At a level outside the gap of amorphous InGa₃Zn₂O₈, one of the two charges would in time give its carrier to those bands. It stays at the defect here, since this thin cell's gap is wider or its own atoms hold it."], "conventions": "Edges, levels and orbitals count from each functional's own valence edge of amorphous InGa₃Zn₂O₈, where that layer comes nearest to the defect. A formation energy has the Fermi level there, and exchanges atoms with α-Ga. A solid element has its r²SCAN structure, a dense k-mesh, and no spin unless it's Cr, Mn, Fe, Co or Ni. A hybrid's energy for a metal is a doubtful zero, as the program often warned there of an unstable state, and its search lowered Co and Ni by 0.1 to 0.3 eV an atom. Atoms keep their numbers in the clean stack. The near atoms' places count from the defect's centre, with z across the layers. Each is at its periodic image nearest that, so a bond may cross the cell's edge. An IAO charge is an atom's charge in our DFT code's intrinsic atomic orbitals. A distortion includes any shift of whole layers against each other, which so small a cell can exaggerate.", "band_edges_eV": {"HSE06": {"amorphous InGa₃Zn₂O₈": {"valence": 0.0, "conduction": 2.86}, "amorphous Al₂O₃": {"valence": 0.25, "conduction": 5.69}}, "HISS": {"amorphous InGa₃Zn₂O₈": {"valence": 0.0, "conduction": 3.81}, "amorphous Al₂O₃": {"valence": 0.19, "conduction": 6.7}}, "TASK": {"amorphous InGa₃Zn₂O₈": {"valence": 0.0, "conduction": 2.71}, "amorphous Al₂O₃": {"valence": 0.14, "conduction": 6.26}}, "r²SCAN": {"amorphous InGa₃Zn₂O₈": {"valence": 0.0, "conduction": 1.71}, "amorphous Al₂O₃": {"valence": 0.18, "conduction": 4.56}}}, "lowest held charges as the Fermi level rises through the gap of amorphous InGa₃Zn₂O₈": {"HSE06": ["+3", "+1"], "HISS": ["+3", "+1"], "TASK": ["+3", "+1"], "r²SCAN": ["+3", "+1"]}, "charge_transition_levels": [{"charges": "+3/+2", "eV": {"HSE06": 3.3, "HISS": 4.12, "TASK": 2.32, "r²SCAN": 2.21}, "against amorphous InGa₃Zn₂O₈": {"over the conduction edge": ["HSE06", "HISS", "r²SCAN"], "in the gap": ["TASK"]}, "in_HSE06": {"both_charges_can_be_the_lowest": false, "mass_weighted_distortion_angstrom_root_u": 19.7, "note": "The two charges differ in their bonds, so the distortion and any relaxation energy include that rebonding, which may have a barrier.", "from the edges of amorphous InGa₃Zn₂O₈, eV": {"over_valence": 3.3, "under_conduction": -0.44}, "from the edges of amorphous Al₂O₃, eV": {"over_valence": 3.05, "under_conduction": 2.39}, "at the fixed atoms of charge +2": {"vertical_level_eV": 0.46, "relaxation_energy_eV": 2.84}}}, {"charges": "+3/+1", "eV": {"HSE06": 2.66, "HISS": 3.36, "TASK": 1.81, "r²SCAN": 1.69}, "against amorphous InGa₃Zn₂O₈": {"in the gap": ["HSE06", "HISS", "TASK", "r²SCAN"]}, "in_HSE06": {"both_charges_can_be_the_lowest": true, "mass_weighted_distortion_angstrom_root_u": 20.3, "note": "The two charges differ in their bonds, so the distortion and any relaxation energy include that rebonding, which may have a barrier.", "from the edges of amorphous InGa₃Zn₂O₈, eV": {"over_valence": 2.66, "under_conduction": 0.2}, "from the edges of amorphous Al₂O₃, eV": {"over_valence": 2.41, "under_conduction": 3.03}}}, {"charges": "+2/+1", "eV": {"HSE06": 2.02, "HISS": 2.59, "TASK": 1.3, "r²SCAN": 1.16}, "against amorphous InGa₃Zn₂O₈": {"in the gap": ["HSE06", "HISS", "TASK", "r²SCAN"]}, "in_HSE06": {"both_charges_can_be_the_lowest": false, "mass_weighted_distortion_angstrom_root_u": 4.4, "note": "The two charges differ in their bonds, so the distortion and any relaxation energy include that rebonding, which may have a barrier.", "from the edges of amorphous InGa₃Zn₂O₈, eV": {"over_valence": 2.02, "under_conduction": 0.84}, "from the edges of amorphous Al₂O₃, eV": {"over_valence": 1.77, "under_conduction": 3.66}, "at the fixed atoms of charge +2": {"vertical_level_eV": 3.19, "relaxation_energy_eV": 1.17}, "at the fixed atoms of charge +1": {"vertical_level_eV": 0.78, "relaxation_energy_eV": 1.24}}}], "U = E(q+1) + E(q−1) − 2E(q), in eV, by q": {"+2": {"HSE06": -1.27, "HISS": -1.53, "TASK": -1.01, "r²SCAN": -1.06}}, "charge_states": [{"charge": "+3", "formation_energy_eV": {"HSE06": -7.82, "HISS": -9.94, "r²SCAN": -4.98}, "in_HSE06": {"net_spin_moment_mu_B": 0, "atoms": [{"atom": "Ga271", "bonds_angstrom": {"O112": 1.795, "O90": 1.839, "O206": 1.876, "O130": 1.903}, "bond_angles_degrees": [90.7, 96.1, 107.0, 110.5, 110.8, 132.6], "iao_charge": 1.03}, {"atom": "Ga14", "bonds_angstrom": {"O264": 1.795, "O84": 1.846, "O115": 1.901, "O260": 1.976}, "bond_angles_degrees": [85.3, 104.7, 110.3, 111.4, 117.3, 123.2], "iao_charge": 1.12, "iao_charge_in_the_clean_stack": 1.12}, {"atom": "O138", "bonds_angstrom": {"Al179": 1.782, "Ga3": 1.862, "Zn59": 1.89}, "bond_angles_degrees": [109.9, 116.0, 133.4], "iao_charge": -0.97, "iao_charge_in_the_clean_stack": -0.92}, {"atom": "Ga25", "bonds_angstrom": {"O122": 1.822, "O106": 1.863, "O225": 1.872, "O229": 1.878}, "bond_angles_degrees": [95.0, 103.9, 104.8, 111.1, 114.4, 123.5], "iao_charge": 1.16, "iao_charge_in_the_clean_stack": 1.15}, {"atom": "O117", "bonds_angstrom": {"Ga8": 1.846, "Ga7": 1.996, "In31": 2.156}, "bond_angles_degrees": [111.2, 122.6, 123.3], "iao_charge": -0.8, "iao_charge_in_the_clean_stack": -0.8}, {"atom": "In31", "bonds_angstrom": {"O106": 2.02, "O70": 2.073, "O130": 2.155, "O117": 2.156, "O112": 2.284}, "iao_charge": 1.28, "iao_charge_in_the_clean_stack": 1.26}, {"atom": "O206", "bonds_angstrom": {"Ga30": 1.831, "Ga271": 1.876, "In36": 2.184}, "bond_angles_degrees": [115.0, 117.0, 126.0], "iao_charge": -0.79, "iao_charge_in_the_clean_stack": -0.89}, {"atom": "In33", "bonds_angstrom": {"O237": 2.02, "O247": 2.024, "O243": 2.089, "O242": 2.196}, "bond_angles_degrees": [91.9, 102.8, 106.2, 107.1, 112.3, 131.5], "iao_charge": 1.16, "iao_charge_in_the_clean_stack": 1.18}], "new_bonds_angstrom": {"Ga7–O117": 2.0, "Ga11–O264": 2.01, "Ga14–O115": 1.9, "In40–O246": 2.43, "Zn56–O224": 1.96, "Zn56–O241": 2.11, "O90–Ga271": 1.84, "O97–Al187": 1.98, "O112–Ga271": 1.8, "O130–Ga271": 1.9, "O134–Al182": 1.79, "O138–Al179": 1.78, "Al150–O236": 1.89, "Al168–O250": 2.29, "Al178–O199": 1.96, "O206–Ga271": 1.88}, "broken_bonds_angstrom": {"Ga14–O138": 3.76, "Ga25–O117": 2.97, "In31–O206": 3.01, "In33–O224": 3.1, "In40–O130": 2.55, "Zn56–O90": 3.03, "Zn56–O206": 2.94, "Zn59–O112": 3.33, "O106–Al179": 3.31, "O115–Al182": 2.85, "O134–Al179": 3.14, "Al150–O199": 2.78, "Al187–O249": 2.43}, "largest_move_of_a_host_atom_angstrom": {"within 5 Å": 1.3, "beyond": 1.2}, "included_correction_for_periodic_images_eV": 0.86, "near_atoms_angstrom": {"Ga271": [0.17, -0.83, -1.2], "O112": [-1.24, -1.33, -0.2], "O90": [0.94, 0.8, -1.54], "O130": [1.35, -1.76, -0.02], "O105": [2.39, 0.29, 1.14], "Al179": [-2.35, -0.74, 1.02], "Zn59": [-1.95, 1.93, -0.3], "O134": [0.34, -1.09, 2.59], "Al149": [1.88, -1.28, 1.78], "In40": [2.88, 0.11, -0.84], "O62": [-1.89, 0.2, 2.5], "O241": [-1.44, 1.92, -2.18], "Al182": [-0.25, 0.49, 3.2], "O138": [-3.2, 0.61, 0.23], "Ga2": [0.34, 2.46, -2.19], "In31": [-0.14, -3.32, 0.0], "O206": [0.38, -1.99, -2.65], "O84": [-1.02, 3.13, 0.79], "Zn56": [-1.32, 0.25, -3.47], "O106": [-1.08, -3.72, 1.74], "Ga7": [0.8, 4.22, 0.65], "Ga30": [2.08, -2.6, -3.0], "Ga14": [-2.03, 3.54, 2.28], "O70": [-0.99, -4.4, -1.55], "O237": [-0.15, 0.35, -4.89], "In36": [-1.21, -3.09, -3.66], "Ga3": [-4.94, 0.85, -0.37], "O117": [1.31, -4.88, 0.32], "O115": [-1.1, 3.12, 3.89], "O260": [-3.44, 2.34, 2.99], "Ga8": [2.95, -4.17, 0.8], "O229": [1.25, -3.42, 3.83], "O225": [0.45, 4.7, 2.43], "Ga25": [0.03, -4.56, 2.98], "O242": [-0.36, -2.57, -5.67], "O264": [-2.73, 5.18, 2.38], "In33": [-1.18, -0.64, -6.32], "O122": [-1.09, -5.09, 4.32], "O243": [-3.22, -1.05, -6.52], "O247": [-0.3, -0.22, -8.09]}}, "higher_forms_without_the_electronic_search": {"r²SCAN": [{"eV_higher": 0.06, "net_spin_moment_mu_B": 0, "new_bonds_angstrom": {"Ga3–O103": 2.06, "In40–O246": 2.45, "Zn56–O241": 2.19, "Zn59–O266": 2.04, "O84–Ga271": 1.86, "O90–Ga271": 1.88, "O97–Al187": 2.01, "O105–Ga271": 1.93, "O112–Ga271": 1.85, "Al150–O236": 2.28}, "broken_bonds_angstrom": {"In31–O112": 2.58, "Zn56–O90": 2.83, "Zn59–O84": 3.14, "Al187–O249": 2.39}}]}}, {"charge": "+2", "formation_energy_eV": {"HSE06": -4.52, "HISS": -5.81, "r²SCAN": -2.77}, "in_HSE06": {"net_spin_moment_mu_B": 1, "atoms": [{"atom": "Ga271", "bonds_angstrom": {"O112": 1.849, "O130": 1.927, "O90": 1.957}, "bond_angles_degrees": [89.2, 95.3, 115.7], "iao_charge": 0.69}, {"atom": "Ga14", "bonds_angstrom": {"O264": 1.79, "O84": 1.825, "O115": 1.917, "O260": 1.976}, "bond_angles_degrees": [85.3, 105.8, 109.2, 111.5, 115.7, 124.9], "iao_charge": 1.11, "iao_charge_in_the_clean_stack": 1.12}, {"atom": "O138", "bonds_angstrom": {"Al179": 1.769, "Ga3": 1.886, "Zn59": 1.913}, "bond_angles_degrees": [107.1, 117.7, 132.7], "iao_charge": -0.97, "iao_charge_in_the_clean_stack": -0.92}, {"atom": "Ga25", "bonds_angstrom": {"O122": 1.84, "O106": 1.856, "O225": 1.884, "O229": 1.899}, "bond_angles_degrees": [93.1, 101.3, 108.2, 112.1, 117.3, 120.0], "iao_charge": 1.16, "iao_charge_in_the_clean_stack": 1.15}, {"atom": "O117", "bonds_angstrom": {"Ga8": 1.837, "Ga7": 2.033, "In31": 2.253}, "bond_angles_degrees": [113.0, 119.8, 125.6], "iao_charge": -0.8, "iao_charge_in_the_clean_stack": -0.8}, {"atom": "Zn59", "bonds_angstrom": {"O84": 1.898, "O138": 1.913, "O241": 1.918}, "bond_angles_degrees": [112.6, 117.2, 130.2], "iao_charge": 1.51, "iao_charge_in_the_clean_stack": 1.53}, {"atom": "O112", "bonds_angstrom": {"Al179": 1.766, "Ga271": 1.849, "In31": 2.21}, "bond_angles_degrees": [98.5, 105.5, 129.6], "iao_charge": -0.83, "iao_charge_in_the_clean_stack": -1.03}, {"atom": "O106", "bonds_angstrom": {"Ga25": 1.856, "Ga11": 1.908, "In31": 2.116}, "bond_angles_degrees": [117.6, 119.1, 119.5], "iao_charge": -0.78, "iao_charge_in_the_clean_stack": -0.79}], "new_bonds_angstrom": {"Ga3–O103": 2.24, "Ga7–O117": 2.03, "Ga11–O264": 2.01, "Ga14–O115": 1.92, "In40–O246": 2.44, "O90–Ga271": 1.96, "O97–Al187": 1.96, "O112–Ga271": 1.85, "O130–Ga271": 1.93, "O134–Al182": 1.79, "O138–Al179": 1.77, "Al150–O236": 1.89, "Al178–O199": 1.97}, "broken_bonds_angstrom": {"Ga14–O138": 3.76, "Ga25–O117": 2.9, "Zn59–O112": 3.23, "O106–Al179": 3.32, "O115–Al182": 2.86, "O134–Al179": 3.26, "Al150–O199": 2.83, "Al187–O249": 2.49}, "largest_move_of_a_host_atom_angstrom": {"within 5 Å": 1.44, "beyond": 0.99}, "hirshfeld_spins": {"Ga271": 0.41, "O112": 0.1, "O90": 0.08, "Zn59": 0.07}, "hyperfine_couplings_MHz": [{"atom": "Ga271", "isotope": "Ga-69", "isotropic": 3347.3, "principal_values": [3262.0, 3268.7, 3511.1]}, {"atom": "O112", "isotope": "O-17", "isotropic": -55.1, "principal_values": [-91.9, -36.9, -36.4]}, {"atom": "O90", "isotope": "O-17", "isotropic": -63.8, "principal_values": [-90.6, -50.6, -50.2]}, {"atom": "O105", "isotope": "O-17", "isotropic": -27.7, "principal_values": [-42.8, -20.3, -20.2]}], "localised_orbitals": [{"eV": 1.04, "spin": "up", "filling": 1.0, "share_on_the_near_atoms": 0.84, "largest_shares": {"Ga271": 0.4, "O112": 0.11, "O90": 0.09, "Zn59": 0.06}}, {"eV": 2.85, "spin": "down", "filling": 0.0, "share_on_the_near_atoms": 0.63, "largest_shares": {"Ga271": 0.25, "O112": 0.07, "O90": 0.06, "Zn59": 0.06}}], "included_correction_for_periodic_images_eV": 0.51, "near_atoms_angstrom": {"Ga271": [0.16, -0.05, 0.04], "O112": [-1.27, -1.2, -0.18], "O90": [0.89, 0.71, -1.61], "O130": [1.34, -1.57, 0.07], "O105": [2.38, 0.36, 1.09], "O134": [0.38, -0.97, 2.55], "Al179": [-2.48, -0.68, 1.0], "Zn59": [-1.99, 1.95, -0.27], "Al149": [1.97, -1.23, 1.83], "In40": [2.83, -0.05, -0.95], "Zn56": [-0.52, -0.46, -2.93], "In31": [-0.15, -3.1, -0.31], "O62": [-1.95, 0.21, 2.52], "Al182": [-0.29, 0.57, 3.16], "O241": [-1.46, 1.97, -2.12], "Ga2": [0.31, 2.41, -2.22], "O138": [-3.32, 0.68, 0.24], "O84": [-1.07, 3.25, 0.76], "O106": [-1.07, -3.64, 1.52], "Ga7": [0.78, 4.31, 0.58], "Ga14": [-2.08, 3.6, 2.24], "O117": [1.28, -4.75, 0.23], "Ga8": [2.93, -4.12, 0.75], "O229": [1.25, -3.32, 3.71], "Ga3": [-5.04, 0.85, -0.51], "Ga11": [-2.96, -3.91, 1.57], "O115": [-1.11, 3.22, 3.86], "O260": [-3.46, 2.4, 2.98], "Ga25": [0.0, -4.43, 2.81], "O225": [0.47, 4.8, 2.36], "O264": [-2.77, 5.25, 2.34], "O122": [-1.08, -4.97, 4.2]}}}, {"charge": "+1", "formation_energy_eV": {"HSE06": -2.49, "HISS": -3.22, "r²SCAN": -1.61}, "in_HSE06": {"net_spin_moment_mu_B": 0, "atoms": [{"atom": "Ga271", "bonds_angstrom": {"O112": 1.906, "O130": 1.977, "O90": 2.103, "Zn59": 2.494}, "bond_angles_degrees": [85.5, 89.1, 90.4, 91.4, 115.0, 176.4], "iao_charge": 0.32}, {"atom": "Ga14", "bonds_angstrom": {"O264": 1.786, "O84": 1.819, "O115": 1.933, "O260": 1.973}, "bond_angles_degrees": [85.1, 105.5, 108.6, 111.2, 113.6, 128.6], "iao_charge": 1.11, "iao_charge_in_the_clean_stack": 1.12}, {"atom": "O138", "bonds_angstrom": {"Al179": 1.766, "Ga3": 1.857, "Zn59": 1.988}, "bond_angles_degrees": [100.5, 125.3, 130.8], "iao_charge": -0.97, "iao_charge_in_the_clean_stack": -0.92}, {"atom": "Ga25", "bonds_angstrom": {"O122": 1.839, "O106": 1.847, "O225": 1.88, "O229": 1.9}, "bond_angles_degrees": [95.4, 100.9, 107.5, 110.5, 118.4, 119.7], "iao_charge": 1.16, "iao_charge_in_the_clean_stack": 1.15}, {"atom": "O117", "bonds_angstrom": {"Ga8": 1.837, "Ga7": 2.054, "In31": 2.235}, "bond_angles_degrees": [113.7, 119.7, 124.0], "iao_charge": -0.8, "iao_charge_in_the_clean_stack": -0.8}, {"atom": "Zn59", "bonds_angstrom": {"O84": 1.94, "O241": 1.967, "O138": 1.988, "Ga271": 2.494}, "bond_angles_degrees": [94.1, 96.2, 108.2, 110.3, 112.6, 128.9], "iao_charge": 1.48, "iao_charge_in_the_clean_stack": 1.53}, {"atom": "O112", "bonds_angstrom": {"Al179": 1.77, "Ga271": 1.906, "In31": 2.118}, "bond_angles_degrees": [97.1, 102.0, 132.2], "iao_charge": -0.85, "iao_charge_in_the_clean_stack": -1.03}, {"atom": "O106", "bonds_angstrom": {"Ga25": 1.847, "Ga11": 1.912, "In31": 2.127}, "bond_angles_degrees": [118.0, 118.3, 120.7], "iao_charge": -0.79, "iao_charge_in_the_clean_stack": -0.79}], "new_bonds_angstrom": {"Ga7–O117": 2.05, "Ga11–O264": 2.0, "Ga14–O115": 1.93, "Zn59–Ga271": 2.49, "O90–Ga271": 2.1, "O97–Al187": 1.96, "O112–Ga271": 1.91, "O130–Ga271": 1.98, "O134–Al182": 1.78, "O138–Al179": 1.77, "Al150–O236": 1.9, "Al178–O199": 1.97}, "broken_bonds_angstrom": {"Ga14–O138": 3.73, "Ga25–O117": 2.97, "Zn59–O112": 3.18, "O106–Al179": 3.3, "O115–Al182": 2.92, "O134–Al179": 3.26, "Al146–O213": 2.57, "Al150–O199": 2.81, "Al187–O249": 2.48}, "largest_move_of_a_host_atom_angstrom": {"within 5 Å": 1.41, "beyond": 1.01}, "localised_orbitals": [{"eV": 1.31, "spin": "both", "filling": 1.0, "share_on_the_near_atoms": 0.84, "largest_shares": {"Ga271": 0.34, "Zn59": 0.13, "O112": 0.1, "O90": 0.09}}], "included_correction_for_periodic_images_eV": 0.13, "near_atoms_angstrom": {"Ga271": [0.0, 0.0, 0.0], "O112": [-1.33, -1.34, -0.22], "O130": [1.29, -1.5, 0.05], "O90": [0.89, 0.66, -1.79], "Zn59": [-1.71, 1.81, -0.16], "Al179": [-2.47, -0.73, 1.0], "O134": [0.38, -1.02, 2.56], "O105": [2.56, 0.31, 1.12], "In40": [2.75, -0.05, -0.96], "Al149": [1.95, -1.23, 1.79], "Zn56": [-0.45, -0.48, -2.95], "In31": [-0.17, -3.11, -0.3], "Al182": [-0.29, 0.53, 3.11], "O62": [-1.97, 0.14, 2.56], "O241": [-1.47, 2.05, -2.1], "Ga2": [0.31, 2.39, -2.27], "O138": [-3.28, 0.67, 0.27], "O84": [-1.08, 3.41, 0.73], "O106": [-1.07, -3.67, 1.54], "Ga7": [0.73, 4.31, 0.54], "Ga14": [-2.11, 3.63, 2.22], "O117": [1.28, -4.74, 0.17], "Ga3": [-4.97, 0.83, -0.47], "Ga8": [2.92, -4.14, 0.74], "O115": [-1.1, 3.25, 3.82], "O260": [-3.45, 2.4, 2.98], "Ga11": [-2.97, -3.91, 1.58], "O229": [1.25, -3.34, 3.78], "Ga25": [0.0, -4.43, 2.84], "O225": [0.53, 4.84, 2.33], "O264": [-2.81, 5.26, 2.37], "O122": [-1.09, -4.97, 4.21]}}, "higher_forms_without_the_electronic_search": {"r²SCAN": [{"eV_higher": 1.23, "net_spin_moment_mu_B": 0, "new_bonds_angstrom": {"Ga3–O103": 2.06, "Zn59–O266": 2.06, "O84–Ga271": 2.03, "O90–Ga271": 2.26, "O112–Ga271": 2.0}, "broken_bonds_angstrom": {"Zn59–O84": 3.03}}, {"eV_higher": 1.37, "net_spin_moment_mu_B": 0, "new_bonds_angstrom": {"Ga3–O103": 2.08, "Ga7–O117": 1.99, "Zn59–O266": 2.08, "Zn59–Ga271": 2.72, "O84–Ga271": 1.88}, "broken_bonds_angstrom": {"Ga25–O117": 2.64, "Zn59–O84": 3.46}}]}}], "charges_tried_and_not_held": {"r²SCAN": {"0": "an electron lay in the stack's own empty states, wholly or in part"}}, "agreement_of_the_functionals": {"formation_energies_of_one_sign": "3 of 3"}, "run_times": ["r²SCAN relaxation in our DFT code, 23 runs (270 to 271 atoms): 85 to 1,409 s each on 16 vCPUs (AMD EPYC, AMD EPYC 9755, Intel Xeon, Intel Xeon 6975P-C).", "search of the defect's forms with the learned potential PET-MAD, 2 runs (271 atoms): 713 to 736 s each on 16 vCPUs (AMD EPYC).", "r²SCAN single point with a search for lower states in our DFT code, 3 runs (270 to 271 atoms): 137 to 371 s each on 16 vCPUs (AMD EPYC, Intel Xeon).", "r²SCAN rough single points on the proposed forms in our DFT code, 3 runs (271 atoms): 155 to 162 s each on 16 vCPUs (Intel Xeon).", "relaxations with a learned potential, and not DFT, 4 runs (271 atoms): 11 to 17 s each on one shared H100.", "r²SCAN single point with a search for lower states in our DFT code, 3 runs (271 atoms): 13 to 19 s each on one H100.", "HSE06 relaxation in our DFT code, 2 runs (270 to 540 atoms): 25 to 29 s each on one H200.", "HSE06 single point with a search for lower states in our DFT code (270 atoms): 588 s on 32 vCPUs (AMD EPYC).", "HSE06 relaxation in our DFT code, 7 runs (271 to 541 atoms): 19 to 115 s each on one H100.", "HSE06 single point with a search for lower states in our DFT code, 6 runs (271 atoms): 38 to 78 s each on one H100.", "HISS single point with a search for lower states in our DFT code, 3 runs (271 atoms): 51 to 93 s each on one H100.", "HISS single point with a search for lower states in our DFT code (270 atoms): 559 s on 32 vCPUs (AMD EPYC).", "TASK single point with a search for lower states in our DFT code, 3 runs (271 atoms): 13 to 17 s each on one H100.", "TASK single point with a search for lower states in our DFT code (270 atoms): 145 s on 16 vCPUs (AMD EPYC).", "r²SCAN relaxation in our DFT code (270 atoms): 16 s on one H100."]}